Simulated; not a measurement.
{"material": "amorphous Ta₀.₈Y₀.₂O₁.₄N₀.₆ on GaN", "family": "amorphous insulators on GaN and silicon carbide", "design": {"channel": "GaN", "host": "Ta", "guest": "Y", "share": 0.2, "nitrogen": 0.3}, "what": "band alignment of amorphous Ta₀.₈Y₀.₂O₁.₄N₀.₆ on GaN(0001)", "method": "The line-up is the mean of 10 stacks in r²SCAN, and the insulator's edges are the median of 6 vibrating cells in dielectric-dependent PBE0. All were quenched with the learned potential PET-MAD. The channel's edges are HSE06's, with spin–orbit coupling. The code is our DFT code, but for the channel's lattice and spin–orbit shift and the permittivity, which are VASP's. The interfaces are abrupt, with no interlayer. A stack has a gap if r²SCAN gives it over 0.3 eV at its one k-point. The others are averaged in, and the barriers are unsound if they are the majority. The optical permittivity is from r²SCAN in VASP.", "check_against_measurements": {"summary": "Barriers for holes were compared with 18 photoemission values from three groups, mostly of simple oxides on GaN. A change of insulator within one group's values was 0.63 eV off, against 1.03 eV for predicting no change, but among the metal oxides alone it was hardly better than predicting no change. Barriers for electrons failed the same check (1.6 eV off, no better than no change), and oxynitrides, the interface's own dipole and the other properties are unchecked.", "properties": {"barrier for holes": {"bar": "missed, with an error in a change of 0.63 eV, where 0.5 was allowed and predicting no change gives 1.03", "least_change_taken_as_resolved": "0.65 eV"}}, "failed": {"barrier for electrons": "an error in a change of 1.63 eV, against a bar of 0.50 and 1.60 for predicting no change"}}, "known_limit": "Against 12 measured cases on GaN and SiC, ten of this method's conduction edges were within about 0.8 eV, as often high as low. MgO's was about 3 eV too low, and that of an oxide of Al and Ti 1.5 eV too high. So a change in the barrier for electrons between insulators was no better than predicting none.", "caveats": ["By our own rule, a cell is partly crystallised if its cations' strongest Bragg peak is over half a perfect crystal's. Glassy ones have 0.15 to 0.4 of it, and some lie between.", "The hybrid's gaps of these glasses can miss those of real films by about 2 eV either way. Silica's is 9.9 eV against a measured 8.9 (Afanas'ev and Stesmans, 2000), and MgO's barriers on GaN are 2.3 eV for holes and 0.1 for electrons, against a measured 1.2 and 2.8 (Supardan and colleagues, 2019)."], "against_photoemission": "This very pair wasn't compared. In the check's Ta₂O₅ on GaN, the insulator's conduction edge over the channel's valence edge is 0.78 eV above one group's measured value, and the barrier for holes is 0.44 eV above one group's measured value. Nitrogen moves the valence edge, and this design may miss by another amount.", "percent_of_stacks_with_a_gap": 100.0, "channel_gap_ev": 3.154, "values": {"electron_barrier_ev": 0.581, "hole_barrier_ev": 0.252, "insulator_gap_ev": 3.987, "density_g_cm3": 7.466, "optical_permittivity": 4.945}, "standard_errors_of_sampling": {"electron_barrier_ev": 0.092, "hole_barrier_ev": 0.081, "insulator_gap_ev": 0.057, "density_g_cm3": 0.088, "optical_permittivity": 0.089}, "partly_crystallised_but_counted_with_the_rest": {"stacks": "0 of 10", "cells_of_the_glass": "0 of 6"}, "definitions": "The barrier for holes is the channel's valence edge less the insulator's, and that for electrons is the insulator's conduction edge less the channel's. By our own rule, the glass's valence edge passes over one filled level for every 20 anions, which in oxides usually puts it 0.2 to 0.7 eV under the highest, and with nitrogen can put it further. Its conduction edge passes over up to as many empty levels that are spread over fewer than ten atoms.", "run_times": ["r²SCAN and HSE06 on the channel's crystal in our DFT code (4 atoms): 11 s on 16 vCPUs (Intel Xeon).", "melt, quench and vibrations of the glass with PET-MAD, 6 runs (105 atoms): 1,091 to 4,644 s each on 4 vCPUs (AMD EPYC, Intel Xeon).", "r²SCAN relaxation of the glass in our DFT code, 6 runs (105 atoms): 288 to 710 s each on 16 vCPUs (Intel Xeon).", "levels of the glass in our DFT code, once with HSE06 and twice with dielectric-dependent PBE0, 6 runs (105 atoms): 411 to 767 s each on 16 vCPUs (Intel Xeon).", "melt and quench of the insulator on the channel with PET-MAD, 10 runs (281 atoms): 722 to 2,167 s each on 16 vCPUs (AMD EPYC, Intel Xeon).", "r²SCAN relaxation of the stack in our DFT code, 10 runs (371 atoms): 371 to 857 s each on 16 vCPUs (Intel Xeon)."]}